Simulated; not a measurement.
{"formula": "BaTiSi3O9", "space_group": "P-6c2", "property": "relaxed structure and ground state", "method": {"name": "optB86b-vdW", "program": "VASP 6.6.1", "in_general": "The crystal is relaxed with density functional theory in VASP, a plane-wave PAW code, using optB86b-vdW, a nonlocal van der Waals functional, with spin. DFT starts from a learned potential's guess (PET-MAD or PET-OMat) where that lies near the starting structure, and from the starting structure too where the guess goes far. A few collinear magnetic orders are tried wherever a moment survives, and the relaxation keeps the starting symmetry unless such an order lowers it. All this is at 0 K, for perfectly ordered crystals, without zero-point energy, spin–orbit coupling or a Hubbard U. VASP gives the energies, forces and stresses, and our own optimiser moves the atoms and the cell, with the stress corrected for the finite cutoff."}, "values": {"volume_Å3_per_atom": 13.5, "density_g_per_cm3": 3.63, "formation_energy_eV_per_atom": -3.081, "band_gap_eV": 3.24, "least_direct_gap_eV": 3.28, "magnetic_order": "none"}, "structure": {"cell": {"a": 6.66, "c": 9.836}, "sites": [["Ba", "2a", 0, 0, 0], ["Ti", "2c", "1/3", "2/3", 0], ["Si", "6k", 0.4465, 0.0437, 0.25], ["O", "6k", 0.4097, 0.2725, 0.25], ["O", "12l", 0.0975, 0.4189, 0.1124]], "relaxed_in": "optB86b-vdW", "starting_structure": "a measured one from the Crystallography Open Database", "before_relaxation": {"space_group": "P-6c2", "cell": {"a": 6.641, "c": 9.759}, "sites": [["Ba", "2a", 0, 0, 0], ["Ti", "2c", "1/3", "2/3", 0], ["Si", "6k", 0.4484, 0.0439, 0.25], ["O", "6k", 0.4132, 0.2726, 0.25], ["O", "12l", 0.0969, 0.4213, 0.1128]]}}, "measured": ["Measured at an unlisted temperature: a = 6.641 Å and c = 9.759 Å (Fischer, Zeitschrift für Kristallographie 129, 222, 1969; COD 9008168). The relaxed volume is 1.4% larger. In the measured cell, the relaxed fractional coordinates put every atom within 0.03 Å of its measured place."], "notes_on_the_results": {"notes": ["Relaxed BaTiSi₃O₉: space group P-6c2, 28 atoms in the primitive cell, 13.50 Å³ per atom, 3.63 g/cm³", "Neighbours: Ba has 12 O (6 at 2.76 and 6 at 3.44 Å). Ti has 6 O at 1.95 Å [TiO₆ octahedron]. Si has 4 O (2 at 1.62, 1 at 1.65 and 1 at 1.66 Å) [SiO₄ tetrahedron, angles 105 to 113°]. O1 has 2 Si at 1.65 and 1.66 Å (132° apart) and 2 Ba at 3.44 Å. O2 has 1 Si at 1.62 Å, 1 Ti at 1.95 Å (Si–O–Ti 136°) and 1 Ba at 2.76 Å. The shortest Si–Si distance is 3.02 Å, Ti–Si 3.32 Å, Ba–Si 3.76 Å and Ba–Ti 3.85 Å.", "Formation energy: −3.081 eV per atom, from bcc Ba (space group Im-3m), ω-Ti (space group P6/mmm; optB86b-vdW puts this form 11 meV per atom lower than hcp Ti), Si (space group Fd-3m) and O₂ molecules.", "Magnetism: no moments survive from a start with parallel spins.", "Band gap (optB86b-vdW): 3.24 eV, indirect, from K to Γ. The least direct gap is 3.28 eV, at M."]}, "run_times": {"this_calculation": ["VASP, optB86b-vdW single point, 2 runs (28 atoms): 77 s (18 k-points, spin-polarised, light settings) and 2.3 min (75 k-points) on 32 vCPUs.", "The learned potential PET-OMat, finite-difference Hessian to precondition DFT's relaxation (28 atoms): 8 s on 4 vCPUs (AMD EPYC).", "VASP, optB86b-vdW relaxation (28 atoms, 18 k-points, 3 steps): 4.6 min on 32 vCPUs (AMD EPYC).", "VASP, optB86b-vdW single point with band energies (28 atoms, 48 k-points, bands at 68 k-points): 6.5 min on 32 vCPUs (AMD EPYC).", "Together these used 7.8 vCPU-hours."]}}